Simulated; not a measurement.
{"formula": "BiInO4", "space_group": "Cmmm", "property": "band gap", "method": {"name": "HSE06, without phonons or spin–orbit coupling, but for the values that name the coupling", "program": "dft", "known_error": "In our tests on 31 oxides and halides of Zn, Cd, Ga, In, Ge, Sn or Sb, HSE06's gap was nearly always narrower than the measured one, by 0.55 eV on average."}, "notes": ["The change that spin–orbit coupling makes to the gap is from HSE06 made self-consistent with it."], "caution": "The crystal's structure or ground state is in some doubt; see the notes after the results.", "values": {"band_gap_eV": 0.73, "gap_type": "direct", "valence_top_at": "Γ", "conduction_bottom_at": "Γ", "least_direct_gap_eV": 0.73, "band_gap_with_spin_orbit_eV": 0.78, "least_direct_gap_with_spin_orbit_eV": 0.78}, "structure": {"cell": {"a": 6.795, "b": 7.052, "c": 3.347}, "sites": [["Bi", "2a", 0, 0, 0], ["In", "2c", 0.5, 0, 0.5], ["O", "4g", 0.303, 0, 0], ["O", "4j", 0, 0.1907, 0.5]], "relaxed_in": "r²SCAN", "starting_structure": "a calculated one from the Open Quantum Materials Database"}, "ground_state": {"method": "r²SCAN", "program": "dft", "energy_above_hull_meV_per_atom": 27, "band_gap_eV": 0.0, "band_gap_with_spin_orbit_eV": 0.0, "magnetic_order": "none"}, "notes_on_the_results": {"notes": ["The structure was relaxed as a metal's, since r²SCAN leaves it no gap.", "The remaining notes are on the crystal's structure and ground state.", "The ground state's bands, in r²SCAN, touch or overlap only slightly, and that functional can close a real gap."]}, "run_times": {"this_property": ["HSE06 single point with band energies, 2 runs (6 atoms, 216 k-points): 12 s (bands at 8 k-points) and 14 s (bands at 4 k-points) on 16 vCPUs (AMD EPYC).", "HSE06+SOC single point with band energies, 2 runs (6 atoms, 216 k-points): 85 s (bands at 4 k-points) and 2.0 min (bands at 1 k-point) on 16 vCPUs.", "Together these used 62 vCPU-minutes."]}}